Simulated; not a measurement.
{"material": "amorphous SiO₂/largely crystalline HfO₂ with an oxide layer of 50% Ta and 50% V", "family": "dipole layers between amorphous silica and largely crystalline hafnia", "design": {"dopant": "Ta", "codopant": "V", "share": 50}, "added_cations_1e14_per_cm2": {"Ta": 3.63, "V": 3.63}, "method": "Learned potentials made this structure. NEP89 quenched the two films, and PET-MAD relaxed them, and then, with every mass set to 25 u, melted the middle of the stack at 5000 K, held it at 3200 K for 4.5 ps, cooled it to 1400 K in 9 ps and then to 100 K, and relaxed it. r²SCAN at 500 eV (PAW, Γ point, dipole correction) then relaxed it for up to 12 steps, towards 0.12 eV/Å. Atoms tagged 0 stayed where the potentials put them, and those tagged 2 moved as one body. The undoped stacks' and crystalline oxides' values were calculated beforehand in the DFT code, with the same PAW files. A threshold shift is the vacuum step of a blank, which is the same stack with a layer of HfO₂, less this stack's.", "check_against_measurements": "This method missed its check: for six elements, differences between mean shifts were 0.32 V off, where 0.25 was allowed and predicting no change gives 0.44. That supports a large change's direction, and not its size. The other quantities are unchecked. No measured shift was compared for V.", "limits": "There is no silicon channel, gate metal or fixed charge, and the layer was put at the interface by hand. The potentials have no explicit long-range electrostatics. PET-MAD's energies favour large dipoles more than r²SCAN's do, so it probably exaggerates differences between layers. The slab's free faces can set its gap. The melt's height is fixed by an assumed volume for each oxide, which the added thickness mostly repeats.", "note": "This is one small glass. Its step scatters from glass to glass by 0.6 to 1.2 V, depending on the layer, so only the mean of many is a prediction. A state's shares are as the DFT code divides it among the atoms, and another division would give other shares.", "zero_of_the_shifts": "The blank only adds HfO₂ to HfO₂, which should shift nothing, yet its vacuum step lies 0.26 ± 0.05 V from that of the stack with no layer, for an unknown cause. So the zero of these shifts is unsure by about that much, and those from the blank were mostly more negative than the measured ones.", "threshold_shift_of_all_cells_V": {"mean": -0.324, "standard_error": 0.056, "cells": 124, "mean_from_the_stack_with_no_layer": -0.07}, "r2SCAN": {"vacuum_step_hafnia_less_silica_eV": -1.705, "slab_gap_eV": 2.698, "highest_filled_state_shares": {"O": 0.95, "Si": 0.0, "Hf": 0.05, "Ta": 0.0, "V": 0.0}, "lowest_empty_state_shares": {"O": 0.27, "Si": 0.0, "Hf": 0.02, "Ta": 0.01, "V": 0.68}, "threshold_shift_V": 0.003, "largest_force_left_eV_per_angstrom": 0.076, "dopants": {"Ta": {"effective_coordination_number": 5.59, "oxygen_bond_angstrom": 1.976, "share_of_its_oxygens_on_Si": 0.29, "share_of_its_oxygens_on_Hf": 0.43}, "V": {"effective_coordination_number": 3.74, "oxygen_bond_angstrom": 1.704, "share_of_its_oxygens_on_Si": 0.13, "share_of_its_oxygens_on_Hf": 0.4}}, "Si_O_Si_bridges": 44, "oxygens_on_one_Si": 8, "O_O_bonds": 0}, "structure_from_the_learned_potentials": {"cell_angstrom": [10.5, 10.5, 30.0], "elements": "O O O O O Si Si Si Si O Si Si O O O O O O O O Si Si O O Si Si O O O O Si O O Si Si O O Si O O Si Si Si Si O Si O O O O O O Si Si O O O Si O O O O O Si O O O O O Si O O Hf O Hf Hf Hf Hf O O O O O O O O O O O Hf O O O O O O O O O O O O O O Hf Hf Hf O O O O O Hf Hf Hf O O O O O Hf Hf Hf Hf Hf Hf O Hf O Hf Hf O O O O O Hf Hf O O Hf O O O O O Ta Ta O O O O O O O O O O O O Ta O V O O O O V V V Ta O", "tags": "0110100111100100111001010110001111000011111110111000011100000000001110012211112111212112212221211212122112122121212112121221222211221111212221121111111111111111111111111111", "positions_angstrom": [[1.5, 6.109, 8.65], [10.408, 0.868, 12.227], [9.553, 8.965, 11.942], [9.453, 1.032, 5.323], [0.33, 4.79, 15.245], [4.208, 8.184, 6.328], [9.647, 2.476, 6.118], [10.101, 3.45, 14.609], [9.422, 7.388, 11.552], [3.707, 9.294, 10.426], [8.202, 4.881, 9.391], [3.072, 6.487, 8.517], [7.533, 4.379, 8.02], [9.738, 3.682, 13.058], [8.498, 3.562, 5.705], [2.8, 2.696, 7.642], [2.224, 1.703, 9.911], [10.239, 6.01, 11.967], [5.451, 7.519, 11.474], [9.347, 2.106, 7.681], [7.524, 4.675, 6.433], [9.997, 4.412, 11.653], [7.769, 8.031, 7.762], [3.583, 3.694, 11.033], [6.704, 9.218, 7.792], [10.498, 6.541, 8.868], [7.898, 6.992, 11.985], [3.265, 4.152, 5.558], [8.193, 6.123, 6.049], [9.105, 8.671, 5.522], [2.176, 2.858, 11.069], [0.345, 7.172, 17.217], [9.153, 0.395, 9.891], [1.082, 1.2, 13.294], [9.963, 10.041, 5.835], [0.976, 9.902, 5.315], [5.645, 8.907, 6.607], [2.952, 1.328, 8.507], [5.54, 0.549, 11.055], [2.155, 2.138, 12.518], [6.596, 6.402, 11.233], [3.89, 7.845, 11.144], [9.218, 0.017, 11.518], [4.733, 4.054, 12.133], [9.71, 5.162, 8.909], [2.338, 2.895, 6.086], [7.821, 0.428, 12.283], [3.478, 6.699, 10.079], [7.201, 6.113, 9.749], [3.351, 7.867, 7.681], [0.69, 3.065, 5.954], [9.98, 10.101, 7.457], [4.397, 5.188, 6.196], [4.921, 10.191, 9.869], [5.962, 9.152, 9.218], [5.967, 4.947, 11.598], [5.934, 4.643, 5.993], [2.359, 10.478, 5.93], [3.961, 5.355, 7.765], [3.424, 9.337, 5.508], [2.252, 0.192, 7.562], [2.692, 1.472, 5.336], [4.458, 0.77, 8.771], [8.807, 7.499, 6.655], [10.143, 7.243, 7.518], [4.354, 6.725, 5.581], [9.973, 7.526, 10.019], [8.614, 4.097, 10.781], [5.365, 2.668, 12.729], [9.003, 0.622, 8.238], [7.481, 0.161, 7.809], [3.07, 8.034, 12.529], [3.977, 4.873, 24.256], [5.127, 3.122, 24.681], [7.892, 8.205, 20.525], [5.576, 3.083, 19.209], [0.217, 6.651, 19.334], [0.451, 10.067, 19.258], [10.377, 3.131, 24.685], [1.59, 10.147, 20.944], [4.033, 6.613, 20.488], [4.08, 1.444, 18.597], [2.685, 3.129, 24.632], [4.812, 10.166, 13.562], [5.448, 4.873, 22.867], [9.598, 8.598, 19.417], [9.637, 0.89, 19.8], [5.447, 8.375, 22.864], [10.374, 10.13, 24.68], [5.524, 10.02, 18.958], [7.932, 10.129, 24.63], [7.974, 8.378, 22.673], [5.448, 1.376, 22.862], [6.595, 1.341, 19.224], [2.682, 10.126, 24.627], [9.44, 2.653, 17.872], [1.506, 4.874, 19.116], [2.726, 1.381, 22.672], [5.971, 0.105, 16.992], [2.725, 8.38, 22.668], [1.568, 3.064, 21.031], [5.124, 10.125, 24.677], [5.122, 6.623, 24.679], [4.103, 4.487, 18.612], [2.704, 1.245, 17.122], [1.313, 10.131, 23.154], [2.96, 1.411, 20.549], [7.976, 4.877, 22.675], [10.373, 6.628, 24.681], [3.35, 9.878, 16.104], [7.931, 6.632, 24.63], [2.018, 7.995, 15.26], [6.566, 3.125, 23.155], [8.001, 1.485, 20.643], [1.316, 3.132, 23.156], [4.192, 10.148, 20.608], [6.817, 6.541, 21.051], [7.977, 1.381, 22.674], [7.108, 10.11, 21.036], [7.934, 3.129, 24.632], [2.973, 4.951, 20.566], [3.975, 8.374, 24.253], [9.225, 8.378, 24.258], [8.086, 4.949, 20.533], [6.562, 6.625, 23.156], [9.228, 4.878, 24.259], [2.681, 6.63, 24.623], [3.98, 1.375, 24.256], [1.528, 6.614, 21.016], [0.223, 3.184, 19.374], [6.564, 10.126, 23.155], [0.197, 8.38, 22.868], [4.112, 3.114, 20.677], [6.734, 3.205, 20.994], [1.267, 10.103, 17.371], [4.086, 4.754, 15.957], [9.229, 1.38, 24.259], [3.102, 8.322, 20.507], [0.198, 1.384, 22.868], [2.726, 4.875, 22.67], [1.311, 6.629, 23.152], [1.622, 8.224, 19.079], [9.275, 3.242, 20.755], [0.197, 4.879, 22.866], [2.144, 3.238, 17.041], [3.852, 8.864, 18.404], [6.043, 0.894, 12.84], [2.366, 8.43, 17.103], [1.573, 1.507, 18.983], [0.532, 2.073, 14.594], [9.505, 4.948, 18.809], [9.71, 7.345, 14.666], [6.682, 8.491, 19.004], [4.223, 1.849, 15.832], [6.312, 5.506, 14.628], [8.563, 5.699, 16.492], [8.74, 3.282, 15.472], [4.018, 5.025, 13.242], [9.295, 6.561, 20.745], [1.9, 10.392, 13.789], [3.236, 9.043, 14.18], [2.778, 6.466, 17.334], [10.062, 6.346, 15.834], [6.733, 1.307, 14.67], [0.848, 3.798, 10.953], [7.028, 4.484, 18.801], [6.496, 2.912, 17.049], [3.038, 4.76, 17.286], [4.767, 5.822, 14.639], [5.862, 1.519, 16.105], [8.272, 3.944, 17.236], [4.526, 7.529, 14.75]]}, "structure_after_r2SCAN": {"cell_angstrom": [10.5, 10.5, 30.0], "elements": "O O O O O Si Si Si Si O Si Si O O O O O O O O Si Si O O Si Si O O O O Si O O Si Si O O Si O O Si Si Si Si O Si O O O O O O Si Si O O O Si O O O O O Si O O O O O Si O O Hf O Hf Hf Hf Hf O O O O O O O O O O O Hf O O O O O O O O O O O O O O Hf Hf Hf O O O O O Hf Hf Hf O O O O O Hf Hf Hf Hf Hf Hf O Hf O Hf Hf O O O O O Hf Hf O O Hf O O O O O Ta Ta O O O O O O O O O O O O Ta O V O O O O V V V Ta O", "tags": "0110100111100100111001010110001111000011111110111000011100000000001110012211112111212112212221211212122112122121212112121221222211221111212221121111111111111111111111111111", "positions_angstrom": [[1.5, 6.109, 8.65], [10.497, 0.727, 12.214], [9.58, 8.879, 11.932], [9.453, 1.032, 5.323], [0.417, 4.574, 15.254], [4.208, 8.184, 6.328], [9.647, 2.476, 6.118], [10.152, 3.265, 14.606], [9.433, 7.298, 11.572], [3.733, 9.268, 10.463], [8.244, 4.834, 9.384], [3.072, 6.487, 8.517], [7.533, 4.379, 8.02], [9.728, 3.569, 13.081], [8.498, 3.562, 5.705], [2.8, 2.696, 7.642], [2.247, 1.687, 9.924], [10.253, 5.934, 12.019], [5.495, 7.464, 11.45], [9.347, 2.106, 7.681], [7.524, 4.675, 6.433], [10.027, 4.337, 11.7], [7.769, 8.031, 7.762], [3.625, 3.625, 11.146], [6.704, 9.218, 7.792], [10.49, 6.492, 8.843], [7.916, 6.917, 12.026], [3.265, 4.152, 5.558], [8.193, 6.123, 6.049], [9.105, 8.671, 5.522], [2.222, 2.784, 11.131], [0.568, 6.862, 17.315], [9.193, 0.358, 9.882], [1.161, 1.031, 13.298], [9.963, 10.041, 5.835], [0.976, 9.902, 5.315], [5.645, 8.907, 6.607], [2.952, 1.328, 8.507], [5.551, 0.536, 11.057], [2.23, 1.984, 12.538], [6.63, 6.332, 11.242], [3.936, 7.801, 11.139], [9.276, -0.068, 11.494], [4.812, 3.966, 12.206], [9.738, 5.092, 8.847], [2.338, 2.895, 6.086], [7.875, 0.355, 12.228], [3.491, 6.676, 10.073], [7.263, 6.072, 9.769], [3.351, 7.867, 7.681], [0.69, 3.065, 5.954], [9.98, 10.101, 7.457], [4.397, 5.188, 6.196], [4.919, 10.184, 9.869], [5.962, 9.148, 9.217], [5.985, 4.876, 11.575], [5.934, 4.643, 5.993], [2.359, 10.478, 5.93], [3.961, 5.355, 7.765], [3.424, 9.337, 5.508], [2.252, 0.192, 7.562], [2.692, 1.472, 5.336], [4.458, 0.77, 8.771], [8.807, 7.499, 6.655], [10.143, 7.243, 7.518], [4.354, 6.725, 5.581], [9.943, 7.41, 10.032], [8.675, 4.05, 10.771], [5.475, 2.59, 12.796], [9.003, 0.622, 8.238], [7.481, 0.161, 7.809], [3.144, 7.916, 12.549], [4.27, 4.462, 24.343], [5.42, 2.711, 24.768], [8.151, 7.821, 20.608], [5.841, 2.665, 19.288], [0.49, 6.257, 19.423], [0.694, 9.7, 19.336], [10.67, 2.721, 24.772], [1.841, 9.776, 21.018], [4.29, 6.214, 20.555], [4.331, 1.058, 18.628], [2.978, 2.719, 24.719], [4.871, 10.06, 13.549], [5.74, 4.463, 22.954], [9.864, 8.246, 19.548], [9.92, 0.591, 19.828], [5.739, 7.964, 22.951], [10.666, 9.72, 24.767], [5.73, 9.601, 18.874], [8.224, 9.718, 24.717], [8.266, 7.968, 22.76], [5.741, 0.966, 22.949], [6.822, 0.891, 19.324], [2.975, 9.716, 24.714], [9.764, 2.333, 17.853], [1.714, 4.474, 19.267], [3.019, 0.971, 22.759], [6.248, -0.282, 16.966], [3.017, 7.97, 22.755], [1.828, 2.631, 21.122], [5.417, 9.715, 24.764], [5.414, 6.213, 24.766], [4.385, 4.138, 18.716], [2.961, 0.948, 17.156], [1.605, 9.721, 23.241], [3.216, 1.015, 20.607], [8.268, 4.467, 22.762], [10.666, 6.217, 24.768], [3.52, 9.644, 16.133], [8.223, 6.221, 24.717], [2.178, 7.762, 15.294], [6.858, 2.715, 23.242], [8.253, 1.068, 20.724], [1.608, 2.721, 23.243], [4.437, 9.724, 20.582], [7.086, 6.147, 21.136], [8.27, 0.97, 22.761], [7.462, 9.708, 21.174], [8.227, 2.718, 24.719], [3.23, 4.539, 20.633], [4.268, 7.964, 24.34], [9.518, 7.968, 24.345], [8.341, 4.562, 20.623], [6.854, 6.214, 23.243], [9.521, 4.467, 24.346], [2.974, 6.22, 24.71], [4.273, 0.964, 24.343], [1.808, 6.253, 21.103], [0.448, 2.782, 19.479], [6.856, 9.716, 23.242], [0.489, 7.97, 22.955], [4.367, 2.701, 20.746], [6.994, 2.78, 21.075], [1.489, 9.746, 17.461], [4.762, 4.594, 16.078], [9.522, 0.97, 24.346], [3.354, 7.906, 20.597], [0.491, 0.973, 22.956], [3.019, 4.465, 22.757], [1.603, 6.219, 23.239], [1.896, 7.846, 19.146], [9.517, 2.857, 20.854], [0.489, 4.469, 22.953], [2.59, 2.997, 16.956], [4.115, 8.422, 18.319], [6.111, 0.797, 12.834], [2.553, 8.1, 17.138], [1.851, 1.182, 19.01], [0.576, 1.902, 14.569], [9.729, 4.576, 18.893], [9.796, 7.144, 14.84], [6.948, 8.139, 19.084], [4.519, 1.537, 15.902], [6.617, 5.603, 14.353], [8.737, 5.419, 16.635], [8.831, 3.05, 15.518], [4.182, 4.892, 13.404], [9.568, 6.17, 20.823], [1.979, 10.236, 13.844], [3.348, 8.891, 14.201], [2.974, 6.053, 17.292], [10.201, 6.094, 15.943], [6.931, 1.065, 14.65], [0.902, 3.734, 11.043], [7.27, 4.088, 18.902], [6.781, 2.502, 17.173], [3.53, 4.452, 17.243], [5.08, 5.746, 14.667], [6.15, 1.184, 16.139], [8.528, 3.62, 17.343], [4.693, 7.427, 14.752]]}, "run_times": ["melt and quench of 2 cells with the learned potential PET-MAD, 64 runs (172 atoms): 1,992 to 7,139 s each on 4 vCPUs (AMD EPYC, Intel Xeon).", "r²SCAN relaxation, 128 runs (172 atoms): 123 to 1,000 s each on 16 vCPUs (AMD EPYC, Intel Xeon).", "HSE06 single point, 4 runs (172 atoms): 624 to 1,039 s each on 16 vCPUs (AMD EPYC, Intel Xeon)."]}